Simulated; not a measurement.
{"formula": "Ag2Pb5Cl12", "space_group": "C2/m", "property": "relaxed structure and formation energy", "method": {"name": "r²SCAN+rVV10", "program": "dft"}, "notes": ["The values with spin–orbit coupling rest on a further run, with no atom moved. All the others leave it out. In our tests on four compounds of Pb, formation energies lay 0.12 eV per atom below measured enthalpies on average without the coupling, and 0.03 below with it.", "The hull is built from a list of measured and predicted phases of these elements, in the same method. Most of those were relaxed by a learned potential and then loosely by DFT, which in a few left the potential's cell as it was.", "In our tests the cohesive energies of 22 transition metals missed by 0.4 eV per atom on average, and a compound carries its elements' errors in proportion.", "Without spin–orbit coupling, which lowers free atoms of Tl, Pb, Bi and Po, the cohesive energy is too high.", "A label such as Pb1 counts that element's sites, in the structure's order.", "The formation energy is relative to fcc Ag, fcc Pb and Cl₂ molecules.", "Our list of phases has no other structure of this formula, so none was compared.", "r²SCAN+rVV10 puts Cu's and Ag's filled d levels too high, so such a compound's gap is typically 1 to 2 eV too narrow, and can close.", "With spin–orbit coupling a gap in r²SCAN+rVV10 is usually too narrow, so it needn't be nearer the real one than the gap without."], "values": {"formation_energy_eV_per_atom": -1.238, "energy_above_hull_meV_per_atom": 60, "cohesive_energy_eV_per_atom": 3.22, "band_gap_eV": 2.48, "gap_is_direct": false, "least_direct_gap_eV": 2.5, "density_g_per_cm3": 5.25, "volume_Å3_per_atom": 27.93, "magnetic_order": "none", "formation_energy_with_spin_orbit_eV_per_atom": -1.153, "band_gap_with_spin_orbit_eV": 1.71, "least_direct_gap_with_spin_orbit_eV": 1.78, "dimensions_of_bonding": 3, "is_polar": false, "nearest_neighbours_Å": {"Ag–Cl": 2.63, "Pb–Cl": 2.77}, "neighbours": {"Ag": "6 Cl (2 at 2.63, 2 at 2.73 and 2 at 2.82 Å) [AgCl₆ octahedron, angles 82 to 102°]", "Pb1": "6 Cl (2 at 2.77 and 4 at 2.95 Å) [PbCl₆ octahedron, angles 79 to 101°]", "Pb2": "7 Cl (3 at 2.86, 2 at 2.97 and 2 at 3.09 Å)", "Pb3": "7 Cl at 2.87 to 3.08 Å", "Cl1": "2 Ag at 2.63 Å and 1 Pb at 2.77 Å", "Cl2": "2 Ag at 2.82 Å and 2 Pb at 2.86 and 2.87 Å", "Cl3": "4 Pb at 2.95 to 3.09 Å", "Cl4": "1 Ag at 2.73 Å and 3 Pb (1 at 2.86, 1 at 2.94 and 1 at 3.01 Å)"}, "shortest_distances_of_other_pairs_Å": {"Ag–Ag": 3.34}, "lowest_mixture_of_other_formulas": [{"formula": "PbCl2", "space_group": "Pnma", "share_of_atoms": 0.789, "formation_energy_eV_per_atom": -1.464, "structure_is_from": "the Materials Project"}, {"formula": "AgCl", "space_group": "Fm-3m", "share_of_atoms": 0.21, "formation_energy_eV_per_atom": -0.673, "structure_is_from": "the Materials Project"}], "energy_above_that_mixture_meV_per_atom": 60}, "structure": {"cell": {"a": 16.049, "b": 7.36, "c": 9.383, "beta": 106.77}, "sites": [["Ag", "4g", 0, 0.2271, 0], ["Pb", "2c", 0, 0, 0.5], ["Pb", "4i", 0.308, 0, 0.6533], ["Pb", "4i", 0.3225, 0, 0.1581], ["Cl", "4i", 0.0341, 0, 0.8072], ["Cl", "4i", 0.4922, 0, 0.785], ["Cl", "8j", 0.1484, 0.2548, 0.5657], ["Cl", "8j", 0.1769, 0.2586, 0.1012]], "relaxed_in": "r²SCAN+rVV10", "before_relaxation": {"source": "a calculated one from the Alexandria database", "space_group": "C2/m", "cell": {"a": 16.249, "b": 7.58, "c": 9.508, "beta": 107.08}, "sites": [["Ag", "4g", 0, 0.2285, 0], ["Pb", "2c", 0, 0, 0.5], ["Pb", "4i", 0.311, 0, 0.6542], ["Pb", "4i", 0.32, 0, 0.1581], ["Cl", "4i", 0.0207, 0, 0.802], ["Cl", "4i", 0.4954, 0, 0.7884], ["Cl", "8j", 0.1499, 0.2529, 0.5672], ["Cl", "8j", 0.1775, 0.2653, 0.0987]]}}, "notes_on_the_results": {"notes": ["DFT reaches this structure both by itself and after a learned potential has taken the relaxation's first steps. No distortion of lower symmetry was looked for, except any that an order of spins or orbitals brings, so the crystal may be unstable against one.", "Through its 6 Cl, Ag shares edges with 2 Ag and 4 Pb, and corners with 4 Pb. Through its 6 Cl, Pb1 shares edges with 2 Pb, and corners with 4 Ag and 8 Pb (Pb–Cl–Pb 118 to 125°). Through its 7 Cl, Pb2 shares edges with 2 Ag and 7 Pb, and corners with 3 Pb. Through its 7 Cl, Pb3 shares edges with 2 Ag and 6 Pb, and corners with 2 Ag and 3 Pb.", "No moments survive from a start with parallel spins.", "The band gap is indirect, from the zone-boundary point k = (0, 0, 0.5) to a point near k = (0.83, 0, 0.33). The least direct gap lies at a point near k = (0.73, 0, −0.55). Here k is in the reciprocal axes of the conventional cell."], "on_the_method": {"known_error": "On compounds with a large volume per atom in our tests, it missed measured formation enthalpies by 0.06 eV per atom and volumes by 1.7% on average. Its competing phases and elements may have used any of our builds. Put on one zero, their energies agreed within 0.13 meV per atom in nine of ten, but about one magnetic run in fifty ended in another state."}}, "run_times": {"relaxation_and_ground_state": ["The learned potential PET-MAD, first guess at the structure, which DFT may not use (19 atoms): 12 s on 4 vCPUs (Intel Xeon).", "r²SCAN+rVV10 single point, 2 runs (19 atoms, 3×3×3 k-mesh, spin-polarised): 5 s each on 16 vCPUs (AMD EPYC).", "r²SCAN+rVV10 single point (19 atoms, 15 k-points): 13 s on 4 vCPUs (Intel Xeon).", "r²SCAN+rVV10 relaxation, 3 runs (19 atoms): from 5 s (15 k-points, 6 steps) to 18 s (3×3×3 k-mesh, 8 steps) on 16 vCPUs, summing to 29 s.", "r²SCAN+rVV10 single point with band energies, 3 runs (19 atoms, 3×3×3 k-mesh): from 5 s (bands at 20 k-points) to 28 s (bands at 68 k-points) on 16 vCPUs, summing to 39 s.", "r²SCAN+rVV10+SOC single point with band energies, 2 runs (19 atoms, 15 k-points): 9 s (bands at 13 k-points) and 22 s (with a search for the band edges over many further k-points) on 16 vCPUs.", "Together these used 31 vCPU-minutes."]}}